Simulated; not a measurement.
{"formula": "LaPoCl", "space_group": "P4/nmm", "property": "electric field gradients and quadrupole couplings", "method": {"name": "r²SCAN+rVV10", "program": "dft", "known_error": "In our tests on 74 crystals, 83 quadrupole couplings of various elements lay typically 10% from the measured ones, and within 25% four times in five, though small ones can be far off."}, "notes": ["The gradients are for atoms at rest. Vzz is the tensor's principal value of largest size. A coupling is the size of eQVzz/h, for the isotope's tabulated quadrupole moment Q (Stone, IAEA, INDC(NDS)-0833, 2021).", "Spin–orbit coupling is left out, which can move the gradients at and beside Po. In our tests it moved some heavy elements' by next to nothing, and Bi's in Bi₂Se₃ by over half.", "We haven't compared a gradient at Po with measurement, so the known error doesn't cover it.", "The remaining notes are on the crystal's structure and ground state.", "Nearly all the compounds of Po from which the hull is built are copies of like elements' compounds, so a missing competing phase is likelier than usual.", "The ground state's two gaps alone don't show whether spin–orbit coupling has inverted the bands.", "Without spin–orbit coupling, the gap in r²SCAN+rVV10 of a compound of Pb, Bi or Po can be far wider than the real one, as it is in PbTe and Bi₂Te₃.", "With spin–orbit coupling a gap in r²SCAN+rVV10 is usually too narrow, unless the bands are inverted, so it needn't be nearer the real one than the gap without."], "structure": {"origin_choice": 2, "cell": {"a": 4.589, "c": 8.436}, "sites": [["La", "2c", 0.25, 0.25, 0.2337], ["Po", "2c", 0.25, 0.25, 0.6369], ["Cl", "2a", 0.75, 0.25, 0]], "relaxed_in": "r²SCAN+rVV10", "starting_structure": "a guess, made by putting other elements into another crystal's structure, with its cell estimated from like compounds, by learned potentials and a fit to DFT's volumes"}, "values": {"sites": {"La": {"Vzz_1e21_V_per_m2": -1.25, "asymmetry": 0.0, "isotope": "139La", "quadrupole_coupling_size_MHz": 6.25, "highest_NQR_line_MHz": 1.34}, "Po": {"Vzz_1e21_V_per_m2": -18.2, "asymmetry": 0.0}, "Cl": {"Vzz_1e21_V_per_m2": 3.92, "asymmetry": 0.0, "Vzz_axis": "along c", "isotope": "35Cl", "quadrupole_coupling_size_MHz": 7.74, "highest_NQR_line_MHz": 3.87}}}, "ground_state": {"method": "r²SCAN+rVV10", "program": "dft", "energy_above_hull_meV_per_atom": 0, "magnetic_order": "none"}, "notes_on_the_results": {"notes": ["By Löwdin's projections, Cl's p orbital along the axis of Vzz holds 1.77 electrons, and the two across it 1.82 each on average. These counts move charge from anions to cations, so they compare only between sites with like neighbours, and to about 0.03 electron. In our tests an imbalance of under 0.2 electron followed the gradient poorly."]}, "run_times": {"this_property": ["r²SCAN+rVV10 single point with electric field gradients (6 atoms, 192 k-points): 7 s on 4 vCPUs (AMD EPYC).", "r²SCAN+rVV10 single point (6 atoms, 192 k-points): 8 s on 4 vCPUs (AMD EPYC).", "Together these used 60 vCPU-seconds."]}}